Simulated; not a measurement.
{"formula": "Ba2ZrTiN4", "space_group": "P4mm", "property": "band gap", "method": {"name": "HSE06, without phonons or spin–orbit coupling, but for the values that name the coupling", "program": "dft", "known_error": "In our tests on 150 semiconductors to which it gave 1 to 4 eV, HSE06 missed the measured gap by 0.3 eV on average, and was up to about 1 eV too narrow in ionic ones."}, "structure": {"cell": {"a": 4.066, "c": 8.283}, "sites": [["Ba", "1a", 0, 0, 0], ["Ba", "1b", 0.5, 0.5, 0.3191], ["Zr", "1a", 0, 0, 0.5948], ["Ti", "1b", 0.5, 0.5, 0.7635], ["N", "1a", 0, 0, 0.3531], ["N", "1b", 0.5, 0.5, 0.9816], ["N", "2c", 0.5, 0, 0.6924]], "relaxed_in": "r²SCAN", "starting_structure": "a calculated one from the Open Quantum Materials Database"}, "values": {"band_gap_eV": 1.92, "gap_type": "direct", "valence_top_at": "Z", "conduction_bottom_at": "Z", "least_direct_gap_eV": 1.92, "band_gap_with_spin_orbit_eV": 1.87}, "ground_state": {"method": "r²SCAN", "program": "dft", "energy_above_hull_meV_per_atom": 8, "band_gap_eV": 1.19, "magnetic_order": "none"}, "notes_on_the_results": {"notes": ["The conduction bands are as low at Γ, to within 0.01 eV.", "The gap with spin–orbit coupling is HSE06's, less the 0.05 eV that the coupling takes from the gap in r²SCAN on this structure."]}, "run_times": {"this_property": ["HSE06 single point with band energies (8 atoms, 128 k-points, bands at 1 k-point): 13 s on 16 vCPUs (AMD EPYC).", "r²SCAN+SOC single point with band energies (8 atoms, 64 k-points, with a search for the band edges over many further k-points): 18 s on 16 vCPUs (AMD EPYC).", "Together these used 8.3 vCPU-minutes.", "Of these, the runs added for a study of the band edges with spin–orbit coupling (methods run: r²SCAN+SOC) used 4.8 vCPU-minutes.", "A calculation may also rest on runs that weren't added for it."]}}